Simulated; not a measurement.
{"formula": "Na3CrPu2Te6", "space_group": "C2/m", "property": "relaxed structure and formation energy", "method": {"name": "r²SCAN+rVV10", "program": "dft", "known_error": "On compounds of Pa to Cm in our tests, with or without rVV10, it missed over 50 measured formation enthalpies by 0.07 to 0.08 eV per atom and 147 volumes by 2.2% on average."}, "notes": ["A learned potential took the relaxation's first steps, and DFT finished it. No distortion of lower symmetry was looked for, except any that an order of spins or orbitals brings, so the crystal may be unstable against one.", "The values with spin–orbit coupling rest on a further run, with no atom moved and the spins started along c. All the others leave it out. With Pa to Cm we haven't tested the coupling's effect on the formation energy against measurement, and it can differ much between functionals and between programs.", "The hull is built from a list of measured and predicted phases of these elements, in the same method. Most of those were relaxed by a learned potential and then loosely by DFT, which in a few left the potential's cell as it was.", "In our tests the cohesive energies of 22 transition metals missed by 0.4 eV per atom on average, and a compound carries its elements' errors in proportion.", "In our tests the cohesive energies of Th to Cm missed by up to 1 eV per atom.", "The density takes Pu's mass number as 244.", "A label such as Na1 counts that element's sites, in the structure's order.", "Our list of phases has no other structure of this formula, so none was compared.", "A partly filled 5f shell has several states in r²SCAN, and a calculation can end in one that is up to 0.1 eV per atom above the lowest, with another gap and another ranking of the magnetic orders. In our tests, r²SCAN's volumes for metals with moments on plutonium ran from 6% too small to 10% too large.", "The moments on plutonium are the spins alone, without the orbital moment, which opposes the spin and is usually as large or larger. The real moments on plutonium, and their order, may be quite different, and in many such metals they vanish. With five 5f electrons plutonium's real moment is about 1 μB at most, and with six it is zero, so a larger spin here doesn't mean a larger real moment.", "Plutonium has no stable isotope, so this crystal is radioactive.", "r²SCAN+rVV10 can choose the wrong magnetic order, or give one to a crystal that really has none."], "caution": "Some of these results are doubtful; see the notes after them.", "values": {"formation_energy_eV_per_atom": -1.12, "energy_above_hull_meV_per_atom": 41, "cohesive_energy_eV_per_atom": 3.58, "band_gap_eV": 0.05, "gap_is_direct": false, "least_direct_gap_eV": 0.09, "density_g_per_cm3": 6.27, "volume_Å3_per_atom": 30.35, "magnetic_order": "ferromagnetic", "kind_of_order_is_decided_in_this_method": false, "net_moment_μB_per_formula_unit": 13.0, "formation_energy_with_spin_orbit_eV_per_atom": -1.102, "band_gap_with_spin_orbit_eV": 0.0, "dimensions_of_bonding": 3, "is_polar": false, "nearest_neighbours_Å": {"Cr–Te": 2.84, "Pu–Te": 3.11, "Na–Te": 3.15}, "neighbours": {"Na1": "6 Te (4 at 3.15 and 2 at 3.38 Å) [NaTe₆ octahedron, angles 80 to 100°]", "Na2": "6 Te (2 at 3.15, 2 at 3.21 and 2 at 3.32 Å) [NaTe₆ octahedron, angles 78 to 98°]", "Cr": "6 Te (4 at 2.84 and 2 at 2.85 Å) [CrTe₆ octahedron]", "Pu": "6 Te (4 at 3.11 and 2 at 3.14 Å) [PuTe₆ octahedron, angles 79 to 95°]", "Te1": "1 Cr at 2.85 Å, 2 Pu at 3.11 Å and 3 Na (2 at 3.21 and 1 at 3.38 Å)", "Te2": "1 Cr at 2.84 Å, 2 Pu at 3.11 and 3.14 Å and 3 Na (2 at 3.15 and 1 at 3.32 Å)"}, "lowest_mixture_of_other_formulas": [{"formula": "NaPuTe2", "space_group": "R-3m", "share_of_atoms": 0.667, "formation_energy_eV_per_atom": -1.364, "structure_is_from": "Alexandria"}, {"formula": "NaCrTe2", "space_group": "P-3m1", "share_of_atoms": 0.333, "formation_energy_eV_per_atom": -0.754, "structure_is_from": "OQMD"}], "energy_above_that_mixture_meV_per_atom": 41}, "structure": {"cell": {"a": 7.519, "b": 13.228, "c": 7.763, "beta": 109.35}, "sites": [["Na", "2a", 0, 0, 0], ["Na", "4g", 0, 0.3252, 0], ["Cr", "2d", 0, 0.5, 0.5], ["Pu", "4h", 0, 0.1647, 0.5], ["Te", "4i", 0.2721, 0, 0.7299], ["Te", "8j", 0.2274, 0.3475, 0.7263]], "relaxed_in": "r²SCAN+rVV10", "before_relaxation": {"source": "a calculated one from the Alexandria database", "space_group": "C2/m", "cell": {"a": 7.531, "b": 13.055, "c": 7.908, "beta": 108.61}, "sites": [["Na", "2a", 0, 0, 0], ["Na", "4g", 0, 0.3276, 0], ["Cr", "2d", 0, 0.5, 0.5], ["Pu", "4h", 0, 0.1661, 0.5], ["Te", "4i", 0.2664, 0, 0.7234], ["Te", "8j", 0.2291, 0.3452, 0.7236]]}}, "notes_on_the_results": {"notes": ["Another state ties with parallel spins, which are shown by convention.", "Through its 6 Te, each Na shares edges with 6 Na, 2 Cr and 4 Pu, and corners with 2 Cr and 4 Pu. Through its 6 Te, Cr shares edges with 6 Na and 6 Pu, and corners with 6 Na. Through its 6 Te, Pu shares edges with 6 Na, 3 Cr and 3 Pu, and corners with 6 Na.", "The formation energy is relative to bcc Na, antiferromagnetic bcc Cr, distorted δ-Pu (not its usual form, antiferromagnetic in r²SCAN+rVV10, unlike the real metal) and trigonal Te.", "The magnetic order is undecided, since the lowest states are too close to rank with confidence.", "The band gap is indirect, from Γ to the zone-boundary point k = (0, 1, 0.5). Both edges of the gap belong to the majority spin. The least direct gap within one spin lies at Γ. Here k is in the reciprocal axes of the conventional cell.", "With spin–orbit coupling it has no gap, as the valence and conduction bands, of both spins together, overlap by at least 0.04 eV.", "Calculated moments can open a gap as narrow as this crystal's in one that is really a metal, as r²SCAN's do in TaSe₂, though a real gap may also be wider."]}, "run_times": {"relaxation_and_ground_state": ["The learned potential PET-OMat, first guess at the structure, which DFT may not use (12 atoms): 12 s on 4 vCPUs (AMD EPYC).", "r²SCAN+rVV10 single point (12 atoms, 3×3×3 k-mesh, spin-polarised): 2.0 min on 4 vCPUs (Intel Xeon).", "r²SCAN+rVV10 single point, 16 runs (spin-polarised): from 35 s (12 atoms, 135 k-points, light settings) to 8.2 min (24 atoms, 147 k-points) on 16 vCPUs, summing to 43 min.", "r²SCAN+rVV10 single point (24 atoms, 90 k-points, spin-polarised, light settings): 8.1 min on 32 vCPUs (Intel Xeon).", "r²SCAN+rVV10 relaxation (12 atoms, 108 k-points, spin-polarised, 7 steps): 2.7 min on 16 vCPUs (AMD EPYC).", "r²SCAN+rVV10 single point with band energies, 3 runs (12 atoms, spin-polarised): from 36 s (100 k-points, bands at 14 k-points) to 4.5 min (294 k-points, bands at 21 k-points) on 16 vCPUs, summing to 8.9 min.", "r²SCAN+rVV10+SOC single point with band energies (12 atoms, 100 k-points, bands at 14 k-points): 7.3 min on 16 vCPUs (Intel Xeon).", "Together these used 21 vCPU-hours."]}}